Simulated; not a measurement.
{"step": "Rh(CH2CHCH2)(CO)2* → Rh(CH2CHCH2)(CO)* + CO*", "face": "Rh(211)", "about": "Part of a network of reactions for the thermal atomic layer deposition of Rh on itself. The slab was cut from the crystal at rev-vdW-DF2's lattice (a = 3.811 Å), and is 8.4 Å thick, with its lowest 50% of atoms held. It has (111) terraces three atoms wide, between (100) steps. In rev-vdW-DF2's tests of this slab with Cl, CO and an adatom, a finer k-mesh than the energies' moved an energy of adsorption by up to 0.02 eV (1.3%), a wider cell (where the site was the same) by 0.006 eV (0.4%), and more held layers by 0.03 eV (1.7%), where the percentages are of those energies' mean size. The clean slab has no moment in rev-vdW-DF2, but r²SCAN+rVV10 has a magnetic state that is 2 meV an atom lower, which isn't used.", "method": "Plane-wave PAW DFT in our DFT code. rev-vdW-DF2 made the structures and vibrations, from starts that learned potentials proposed, and r²SCAN+rVV10, optB88-vdW and RPBE are single points on those structures. optB88-vdW is close kin to rev-vdW-DF2, so their agreement shows little, and RPBE has no dispersion, so it binds large fragments too weakly. A star marks what is adsorbed. Each fragment is alone in its cell on a clean face, where a film that grows is crowded and rough. Energies are electronic, with no zero-point energy unless they say so. The slab is Rh72, with its lowest 36 atoms held, in a cell of 1.07 nm² by 25 Å, with a dipole correction. Its k-mesh is 2×2 shifted for structures and 3×3 for energies, which are extrapolated from a Gaussian smearing of 0.2 eV. Each energy had a search for lower electronic states. rev-vdW-DF2's also tested for a magnet, and the other methods have spin only where it found one. Wavenumbers are with the slab held still, so by the reduced mass the stretch of a bond to one of its atoms is too low, by up to about half where that atom is much the lighter. Reactants and products are each at their lowest found, and apart, from runs that aren't among those timed here. For a metal complex that any cycle doses, a whole silane, H2, O2, O3 and N2O, that is only among the forms in which it lands from the gas. Free molecules and solids were relaxed in rev-vdW-DF2 too, in cells and meshes of their own, and each method has one cutoff for them and the slab. Atoms count as bonded within 1.22 times the sum of their covalent radii plus 0.1 Å, and hollows of different stacking aren't told apart.", "search": "The learned potential PET-MAD began 18 scans and 40 guesses with the bonds half made, and refined the lowest, which it also tried at 24 other places. Another learned potential climbed from 32 copies of the lowest tops. DFT tried 4 of the lowest paths, and a lower one may exist. Moves between sites and conformers are taken to be faster than the step. One calculator jumped between all these structures, which is the likely cause of any warning on its trajectory's energy.", "known_errors": ["Against 15 barriers of small molecules on Ru, Rh, Ir and NiAl, derived from measurements (three are those of functionals that match molecular beams, one of them RPBE), the mean absolute error was 0.41 eV (46% of the mean size) in rev-vdW-DF2, 0.50 (55%) in r²SCAN+rVV10, 0.35 (39%) in optB88-vdW and 0.16 (18%) in RPBE. On average rev-vdW-DF2 put the 7 from the gas 0.56 eV (77%) too low, the 5 splittings on the surface 0.29 eV (31%) too low and the 3 recombinations 0.28 eV (22%) too high. In rev-vdW-DF2, 29 differences between them of over 0.2 eV (0.87 on average) were 58% off, and 86% had the right sign. So rev-vdW-DF2 missed our pass mark (0.2 eV and 25%, with differences under 50% off and 85% right in sign). RPBE met it. Trends between faces are barely tested. No measured case had a halogen, a precursor or a large ligand, or was on Mo or a silicide.", "In all 26 whole reactions that were checked against tabulated enthalpies (of metal halides, carbonyls and RuO₄), all four methods put the way from the gaseous precursor to the film too far uphill, by a mean 1.6 to 1.9 eV a molecule (47% to 57% of the mean size). Their spread doesn't show this error, and how it's shared among the steps is unknown.", "A random 162 steps were searched again on PET-MAD alone, about three times as hard and from another seed. In rev-vdW-DF2 its top was over 0.1 eV lower (about 14% of a typical barrier) in 24, and that much higher in 11. Only 10 of the lower ones were converged saddles that lead to the products, and those were at most 0.5 eV lower.", "As a test of the program alone, VASP made r²SCAN+rVV10 single points on the same structures for 1099 steps of smaller fragments without spin. Its barriers differed from our DFT code's by a mean 0.004 eV (0.6% of their mean size), and by at most 0.03."], "outcome": "The top is a saddle that was converged on DFT's forces, with a negative curvature along its mode. DFT relaxations from its two sides gave the structures before and after it. Those could stop at 0.05 eV/Å, so either may be a shelf and no true minimum.", "top_above_the_reactants_eV": {"rev-vdW-DF2": 0.11, "r²SCAN+rVV10": 0.13, "optB88-vdW": 0.06, "RPBE": 0.05, "range": "0.08 eV, of values near zero (0.07 eV without RPBE)"}, "top_above_the_free_molecule_eV": {"rev-vdW-DF2": -4.19, "r²SCAN+rVV10": -4.77, "optB88-vdW": -4.11, "RPBE": -2.25, "range": "2.52 eV, 66% of their mean size (0.66 eV without RPBE)", "signs": "agree"}, "reaction_energy_eV": {"rev-vdW-DF2": -0.39, "r²SCAN+rVV10": -0.43, "optB88-vdW": -0.39, "RPBE": -0.48, "range": "0.09 eV, 21% of their mean size (0.04 eV without RPBE)", "signs": "agree"}, "rates": {"about": "By transition-state theory, at kT/h over the highest in free energy of the top and the two sides, with no tunnelling, diffusion or count of equivalent paths. Where two fragments meet, a constant is per site, and is to be multiplied by both coverages. The adsorbate's atoms vibrate harmonically on a rigid slab, with imaginary modes and those under 50 cm⁻¹ raised to that, which understates the entropy of what is loosely bound.", "°C": [200, 300, 400], "forward": {"rev-vdW-DF2_zero_point_change_to_the_top_eV": -0.03, "rev-vdW-DF2_prefactor_over_the_top_at_300_°C_per_s": "9.3e+12", "log10_rate_constant_per_s": {"rev-vdW-DF2": [12.0, 12.2, 12.4], "r²SCAN+rVV10": [11.8, 12.1, 12.2], "optB88-vdW": [12.5, 12.6, 12.7], "RPBE": [12.7, 12.8, 12.9], "range": [0.9, 0.7, 0.7], "range_without_RPBE": [0.7, 0.5, 0.5]}}, "backward": {"rev-vdW-DF2_zero_point_change_to_the_top_eV": -0.02, "rev-vdW-DF2_prefactor_over_the_top_at_300_°C_per_s": "5.0e+12", "log10_rate_constant_per_s": {"rev-vdW-DF2": [7.6, 8.5, 9.1], "r²SCAN+rVV10": [6.9, 7.9, 8.7], "optB88-vdW": [8.1, 8.9, 9.5], "RPBE": [7.2, 8.2, 8.9], "range": [1.2, 1.0, 0.8], "range_without_RPBE": [1.2, 1.0, 0.8]}}, "from_the_gas": {"about": "Of an ideal gas that is trapped at every collision, and then either leaves or takes this step, on 15 sites a nm².", "collisions_per_site_and_s_at_10_Pa": [5700.0, 5200.0, 4800.0], "log10_chance_per_collision": {"rev-vdW-DF2": [0.0, 0.0, 0.0], "r²SCAN+rVV10": [0.0, 0.0, 0.0], "optB88-vdW": [0.0, 0.0, 0.0], "RPBE": [0.0, 0.0, 0.0], "range": [0.0, 0.0, 0.0], "range_without_RPBE": [0.0, 0.0, 0.0]}}}, "in_rev-vdW-DF2": {"apart": {"Rh(CH2CHCH2)(CO)2*": "Rh to 5 Rh; C to 2 Rh; H to 1 Rh; C to 1 Rh (×3)", "Rh(CH2CHCH2)(CO)*": "Rh to 5 Rh; C to 1 Rh (×3); C to 2 Rh", "CO*": "C to 2 Rh"}, "along_the_path": {"before": {"eV_against_the_top_on_the_structures_mesh": -0.05, "parting_Rh1–C12_Å": 2.04, "bonded": "Rh to 5 Rh; C to 1 Rh (×4)"}, "top": {"eV_against_the_top_on_the_structures_mesh": 0.0, "parting_Rh1–C12_Å": 2.36, "bonded": "Rh to 5 Rh; C to 1 Rh (×4)"}, "after": {"eV_against_the_top_on_the_structures_mesh": -0.14, "parting_Rh1–C12_Å": 3.25, "bonded": "Rh to 5 Rh; C to 1 Rh (×4)"}}, "at_the_top": {"bonds_to_the_slab_Å": {"Rh1–Rh(s)": [2.64, 2.66, 2.7, 2.71, 2.71], "C2–Rh(s)": [2.08], "C5–Rh(s)": [2.25], "C10–Rh(s)": [1.98], "C12–Rh(s)": [1.87]}, "own_bonds_Å": {"C2–C5": 1.45, "Rh1–C7": 2.12, "C5–C7": 1.45, "Rh1–C10": 2.01, "C10–O11": 1.18, "Rh1–C12": 2.36, "C12–O13": 1.17}, "bader_charge_e": -0.38, "bader_charges_e": {"Rh1": 0.24, "C2": -0.12, "C5": -0.08, "C7": -0.1, "C10": 0.81, "O11": -1.1, "C12": 0.85, "O13": -1.09}, "work_function_eV": {"clean": 5.15, "with_it": 5.15}, "d_band_centre_of_the_bonded_atoms_when_clean_eV": -1.73, "largest_move_of_a_slab_atom_Å": 0.2, "wavenumbers_cm-1": "129i 28 36 81 86 103 120 126 150 206 213 293 341 352 364 390 405 418 439 535 609 631 823 885 924 967 1001 1139 1183 1313 1395 1407 1784 1880 2932 2941 2954 3024 3032", "structure_Å": "Rh1 0.00 0.00 0.89; C2 1.80 -3.62 1.99; H3 2.81 -3.24 2.14; H4 1.61 -4.58 2.50; C5 0.73 -2.64 2.11; H6 -0.22 -3.00 2.54; C7 1.03 -1.23 2.29; H8 2.09 -0.99 2.25; H9 0.50 -0.76 3.13; C10 1.17 1.55 1.43; O11 1.47 2.03 2.47; C12 -2.13 -0.26 1.86; O13 -2.19 0.05 2.99; Rh(s) -1.03 0.92 -1.43; Rh(s) 1.08 -0.81 -1.38; Rh(s) 1.42 1.75 -0.52; Rh(s) -0.31 -2.58 0.12; Rh(s) -2.45 -0.79 0.10; Rh(s) 1.70 -4.29 0.02"}}, "run_times": ["a search for a fragment's poses with the learned potential PET-MAD (85 atoms): 1,250 s on 16 vCPUs (AMD EPYC).", "a search for a step's saddles with the learned potential PET-MAD (85 atoms): 529 s on 16 vCPUs (AMD EPYC).", "rev-vdW-DF2 search for a saddle and its ends in our DFT code, with the learned potential PET-MAD choosing the steps, 2 runs (85 atoms): 541 to 1,284 s each on 16 vCPUs (AMD EPYC, Intel Xeon).", "rev-vdW-DF2 relaxation of a slab in our DFT code (72 atoms): 34 s on 16 vCPUs (AMD EPYC).", "rev-vdW-DF2 single point on a slab in our DFT code, with a search for lower electronic states, 3 runs (72 to 85 atoms): 25 to 704 s each on 16 vCPUs (AMD EPYC).", "r²SCAN+rVV10 single point on a slab in our DFT code, with a search for lower electronic states, 2 runs (72 to 85 atoms): 122 to 361 s each on 16 vCPUs (AMD EPYC, Intel Xeon).", "optB88-vdW single point on a slab in our DFT code, with a search for lower electronic states, 2 runs (72 to 85 atoms): 38 to 81 s each on 16 vCPUs (AMD EPYC).", "RPBE single point on a slab in our DFT code, with a search for lower electronic states, 2 runs (72 to 85 atoms): 29 to 55 s each on 16 vCPUs (AMD EPYC).", "searches for saddles and their ends with a learned potential, and not DFT (85 atoms): 38 s on one shared H100.", "rev-vdW-DF2 force constants of an adsorbate by finite differences in our DFT code, 3 runs (85 atoms): 390 to 2,007 s each on 16 vCPUs (AMD EPYC, Intel Xeon)."]}